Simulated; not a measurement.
{"formula": "YCuGa2", "space_group": "R-3m", "property": "relaxed structure and formation energy", "method": {"name": "r²SCAN", "program": "dft", "known_error": "On alloys and other crystals with few anions or none in our tests, it missed measured formation enthalpies by 0.05 eV per atom and volumes by 1.5% on average. Its competing phases and elements may have used any of our builds. Put on one zero, their energies agreed within 0.13 meV per atom in nine of ten, but about one magnetic run in fifty ended in another state."}, "notes": ["A learned potential took the relaxation's first steps, and DFT finished it. No distortion of lower symmetry was looked for, except any that an order of spins or orbitals brings, so the crystal may be unstable against one.", "The hull is built from a list of measured and predicted phases of these elements, in the same method. Most of those were relaxed by a learned potential and then loosely by DFT, which in a few left the potential's cell as it was.", "In our tests the cohesive energies of 22 transition metals missed by 0.4 eV per atom on average, and a compound carries its elements' errors in proportion.", "The states at the Fermi level are averaged over about 0.1 eV.", "The formation energy is relative to hcp Y (ferromagnetic in r²SCAN, unlike the real metal; the moments lower that metal by about 40 meV per Y atom), fcc Cu and α-Ga."], "structure": {"cell": {"a": 4.099, "c": 15.376}, "sites": [["Y", "3a", 0, 0, 0], ["Cu", "3b", 0, 0, 0.5], ["Ga", "6c", 0, 0, 0.2129]], "relaxed_in": "r²SCAN", "before_relaxation": {"source": "a calculated one from the Alexandria database", "space_group": "R-3m", "cell": {"a": 4.143, "c": 15.411}, "sites": [["Y", "3a", 0, 0, 0], ["Cu", "3b", 0, 0, 0.5], ["Ga", "6c", 0, 0, 0.2147]]}}, "values": {"formation_energy_eV_per_atom": -0.545, "energy_above_hull_meV_per_atom": 51, "cohesive_energy_eV_per_atom": 3.97, "band_gap_eV": 0.0, "states_at_fermi_level_per_eV_per_atom": 0.34, "unenhanced_sommerfeld_coefficient_mJ_per_K2_per_mol_of_atoms": 0.8, "density_g_per_cm3": 6.5, "volume_Å3_per_atom": 18.65, "magnetic_order": "none", "dimensions_of_bonding": 3, "is_polar": false, "nearest_neighbours_Å": {"Cu–Ga": 2.47, "Y–Ga": 3.0}, "neighbours": {"Y": "8 Ga (6 at 3.00 and 2 at 3.27 Å)", "Cu": "6 Ga at 2.47 Å", "Ga": "3 Cu at 2.47 Å, 3 Ga at 2.76 Å and 4 Y (3 at 3.00 and 1 at 3.27 Å)"}, "shortest_distances_of_other_pairs_Å": {"Y–Cu": 3.49}, "lowest_mixture_of_other_formulas": [{"formula": "YGa2", "space_group": "P6/mmm", "share_of_atoms": 0.5, "formation_energy_eV_per_atom": -0.773, "structure_is_from": "the Materials Project"}, {"formula": "YCu3Ga2", "space_group": "Cmmm", "share_of_atoms": 0.5, "formation_energy_eV_per_atom": -0.417, "structure_is_by_analogy": true}], "energy_above_that_mixture_meV_per_atom": 50}, "notes_on_the_results": {"notes": ["The crystal lies 51 meV per atom above another structure of this formula, one built by analogy with a form of CeCuGa₂, in space group Cmcm. That structure has a formation energy of −0.596 eV per atom and 18.3 Å³ per atom, and is listed with 8 atoms in its primitive cell. On its own mesh of k-points, that structure's gap is zero in r²SCAN.", "No lower state came from starting with parallel or opposed spins."]}, "run_times": {"relaxation_and_ground_state": ["The learned potential PET-MAD, first guess at the structure, which DFT may not use (4 atoms): 13 s on 4 vCPUs (Intel Xeon).", "r²SCAN single point, 7 runs: from 6 s (4 atoms, 196 k-points, spin-polarised) to 21 s (8 atoms, 392 k-points, spin-polarised, light settings) on 4 vCPUs (Intel Xeon), summing to 65 s.", "r²SCAN single point, 2 runs (8 atoms, spin-polarised, light settings): 5 s (392 k-points) and 8 s (250 k-points) on 16 vCPUs.", "r²SCAN relaxation (4 atoms, 675 k-points, 6 steps): 13 s on 4 vCPUs (Intel Xeon).", "r²SCAN relaxation (4 atoms, 3,584 k-points, 5 steps): 7 s on 16 vCPUs (AMD EPYC).", "r²SCAN single point with band energies (4 atoms, 675 k-points, bands at 317 k-points): 13 s on 4 vCPUs (Intel Xeon).", "Together these used 12 vCPU-minutes."]}}